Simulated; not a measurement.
{"formula": "Sc3FeCo2", "space_group": "P4/mmm", "property": "electric field gradients and quadrupole couplings", "method": {"name": "r²SCAN", "program": "dft", "known_error": "In our tests on 74 crystals, none a known magnet or with a U, 83 quadrupole couplings lay typically 10% from the measured ones, but small ones can be far off, and in four salts with nearly degenerate d orbitals Fe's Mössbauer splittings were mostly 1.6 to 3 times too large."}, "notes": ["The gradients are for atoms at rest. Vzz is the tensor's principal value of largest size. A coupling is the size of eQVzz/h, for the isotope's tabulated quadrupole moment Q (Stone, IAEA, INDC(NDS)-0833, 2021). A site's number counts its element's sites in the structure's order.", "The gradients are those of the magnetic state, whose order, uneven filling of the orbitals or slight distortion can give a site a gradient or an asymmetry that the structure's symmetry forbids. Where it makes a site's atoms differ, the largest is given. An NQR line leaves out the hyperfine field of that order, which would split it.", "The remaining notes are on the crystal's structure and ground state.", "r²SCAN puts the magnetic metals Cr, Fe and Co too low in energy beside many of their compounds, so one that has been made can seem unstable, most of all where that element is among its competing phases.", "r²SCAN can give a metal moments that are too large, or that the real one lacks, and can choose the wrong order."], "caution": "Some of these results are doubtful; see the notes after them.", "structure": {"cell": {"a": 3.134, "c": 9.849}, "sites": [["Sc", "1a", 0, 0, 0], ["Sc", "2g", 0, 0, 0.3175], ["Fe", "1d", 0.5, 0.5, 0.5], ["Co", "2h", 0.5, 0.5, 0.1615]], "relaxed_in": "r²SCAN", "starting_structure": "a calculated one from the Alexandria database"}, "values": {"sites": {"Sc1": {"Vzz_1e21_V_per_m2": -0.32, "asymmetry": 0.0, "Vzz_axis": "along c", "isotope": "45Sc", "quadrupole_coupling_size_MHz": 1.7, "highest_NQR_line_MHz": 0.365}, "Sc2": {"Vzz_1e21_V_per_m2": -0.57, "asymmetry": 0.0, "Vzz_axis": "along c", "isotope": "45Sc", "quadrupole_coupling_size_MHz": 3.04, "highest_NQR_line_MHz": 0.652}, "Fe": {"Vzz_1e21_V_per_m2": -3.77, "asymmetry": 0.0}, "Co": {"Vzz_1e21_V_per_m2": 0.84, "asymmetry": 0.0, "isotope": "59Co", "quadrupole_coupling_size_MHz": 8.5, "highest_NQR_line_MHz": 1.82}}}, "ground_state": {"method": "r²SCAN", "program": "dft", "energy_above_hull_meV_per_atom": 82, "magnetic_order": "ferromagnetic"}, "notes_on_the_results": {"notes": ["At Fe and Co, a coarser mesh of k-points may change the gradient by up to a quarter, or by 0.04 × 10²¹ V/m² where it is small."]}, "run_times": {"this_property": ["r²SCAN single point with electric field gradients, 2 runs (6 atoms, spin-polarised): 44 s (1,960 k-points) and 52 s (4,056 k-points) on 16 vCPUs (AMD EPYC)."]}}